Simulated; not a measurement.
{"formula": "MgZnGa4", "space_group": "Pmmm", "property": "relaxed structure and formation energy", "method": {"name": "r²SCAN", "program": "dft", "known_error": "On alloys and other crystals with few anions or none in our tests, it missed measured formation enthalpies by 0.05 eV per atom and volumes by 1.5% on average. Its competing phases and elements may have used any of our builds. Put on one zero, their energies agreed within 0.13 meV per atom in nine of ten, but about one magnetic run in fifty ended in another state."}, "notes": ["The hull is built from a list of measured and predicted phases of these elements, in the same method. Most of those were relaxed by a learned potential and then loosely by DFT, which in a few left the potential's cell as it was.", "The states at the Fermi level are averaged over about 0.1 eV.", "A label such as Ga1 counts that element's sites, in the structure's order.", "The formation energy is relative to hcp Mg, hcp Zn and α-Ga.", "Our list of phases has no other structure of this formula, so none was compared."], "structure": {"cell": {"a": 3.116, "b": 3.905, "c": 8.609}, "sites": [["Mg", "1a", 0, 0, 0], ["Zn", "1h", 0.5, 0.5, 0.5], ["Ga", "2q", 0, 0, 0.3412], ["Ga", "2t", 0.5, 0.5, 0.1853]], "relaxed_in": "r²SCAN", "before_relaxation": {"source": "a calculated one from the Alexandria database", "space_group": "P2/m", "cell": {"a": 3.164, "b": 4.076, "c": 8.571, "beta": 91.27}, "sites": [["Mg", "1a", 0, 0, 0], ["Zn", "1h", 0.5, 0.5, 0.5], ["Ga", "2m", 0.0173, 0, 0.3409], ["Ga", "2n", 0.491, 0.5, 0.8202]]}}, "values": {"formation_energy_eV_per_atom": 0.03, "energy_above_hull_meV_per_atom": 112, "cohesive_energy_eV_per_atom": 2.39, "band_gap_eV": 0.0, "states_at_fermi_level_per_eV_per_atom": 0.34, "unenhanced_sommerfeld_coefficient_mJ_per_K2_per_mol_of_atoms": 0.81, "density_g_per_cm3": 5.84, "volume_Å3_per_atom": 17.46, "magnetic_order": "none", "dimensions_of_bonding": 3, "is_polar": false, "nearest_neighbours_Å": {"Zn–Ga": 2.71, "Ga–Ga": 2.73, "Mg–Ga": 2.94}, "neighbours": {"Mg": "10 Ga (2 at 2.94 and 8 at 2.96 Å) and 2 Mg at 3.12 Å [cuboctahedron]", "Zn": "10 Ga (2 at 2.71 and 8 at 2.85 Å) and 2 Zn at 3.12 Å [cuboctahedron]", "Ga1": "7 Ga (1 at 2.73, 4 at 2.84 and 2 at 3.12 Å), 4 Zn at 2.85 Å and 1 Mg at 2.94 Å [cuboctahedron]", "Ga2": "1 Zn at 2.71 Å, 7 Ga (4 at 2.84, 2 at 3.12 and 1 at 3.19 Å) and 4 Mg at 2.96 Å [cuboctahedron]"}, "lowest_mixture_of_other_formulas": [{"formula": "Mg2Ga5", "space_group": "I4/mmm", "share_of_atoms": 0.477, "formation_energy_eV_per_atom": -0.137, "structure_is_from": "the Materials Project"}, {"formula": "Ga", "share_of_atoms": 0.326}, {"formula": "Mg2Zn11", "space_group": "Pm-3", "share_of_atoms": 0.197, "formation_energy_eV_per_atom": -0.084, "structure_is_from": "the Materials Project"}], "energy_above_that_mixture_meV_per_atom": 112}, "notes_on_the_results": {"notes": ["DFT reaches this structure both by itself and after a learned potential has taken the relaxation's first steps. No distortion of lower symmetry was looked for, except any that an order of spins or orbitals brings, so the crystal may be unstable against one.", "The crystal's relaxation began in space group P2/m with 6 atoms in the primitive cell, and ended within 0.03 Å of the higher symmetry of space group Pmmm.", "No moments survive from a start with parallel spins."]}, "run_times": {"relaxation_and_ground_state": ["The learned potential PET-MAD, first guess at the structure, which DFT may not use (6 atoms): 12 s on 4 vCPUs (Intel Xeon).", "r²SCAN single point, 4 runs (6 atoms): from 9 s (80 k-points, spin-polarised) to 15 s (288 k-points, spin-polarised, light settings) on 4 vCPUs (AMD EPYC), summing to 44 s.", "r²SCAN relaxation, 2 runs (6 atoms, 14 steps): 20 s (378 k-points) and 35 s (792 k-points) on 16 vCPUs (AMD EPYC).", "r²SCAN relaxation (6 atoms, 140 k-points, 8 steps): 17 s on 4 vCPUs (AMD EPYC).", "r²SCAN single point with band energies (6 atoms, 432 k-points, bands at 373 k-points): 8 s on 16 vCPUs (AMD EPYC).", "Together these used 22 vCPU-minutes."]}}